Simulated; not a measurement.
{"material": "amorphous SiO₂/largely crystalline HfO₂ with an oxide layer of 50% Sr and 50% Zr, at 10.9×10¹⁴ cations/cm²", "family": "thinner and thicker dipole layers between amorphous silica and largely crystalline hafnia", "design": {"dopant": "Zr", "codopant": "Sr", "share": 50, "cations": 12}, "added_cations_1e14_per_cm2": {"Sr": 5.44, "Zr": 5.44}, "method": "Learned potentials made this structure. NEP89 quenched the two films, and PET-MAD relaxed them, and then, with every mass set to 25 u, melted the middle of the stack at 5000 K, held it at 3200 K for 4.5 ps, cooled it to 1400 K in 9 ps and then to 100 K, and relaxed it. r²SCAN at 500 eV (PAW, Γ point, dipole correction) then relaxed it for up to 12 steps, towards 0.12 eV/Å. Atoms tagged 0 stayed where the potentials put them, and those tagged 2 moved as one body. The undoped stacks' and crystalline oxides' values were calculated beforehand in the DFT code, with the same PAW files. A threshold shift is the vacuum step of a blank, which is the same stack with a layer of HfO₂, less this stack's. The blank's layer has as many cations as this one. What HSE06 adds to the blank is taken from a blank with eight. No cell was tested for whether bonds still join the silica to the hafnia.", "check_against_measurements": "At this dose the method failed its check. With La, Al and Y, mean shifts from the blank were 0.37 V off, where predicting no shift gives 0.29, though the three came out in the measured order. From the stack with no layer, which wasn't the check's zero, they were 0.20 V off. The measured values were interpolated or scaled from other doses, and the other elements and quantities are unchecked at this one. Measured with Sr alone, in other stacks: the most negative of five caps of unknown dose (Kirsch et al., Applied Physics Letters, 2008), whose shifts were 0.25 to 0.6 V in size (Sivasubramani et al., VLSI Symposium 2007). No measured shift was compared for Zr.", "limits": "There is no silicon channel, gate metal or fixed charge, and the layer was put at the interface by hand. The potentials have no explicit long-range electrostatics. PET-MAD's energies favour large dipoles more than r²SCAN's do, so it probably exaggerates differences between layers. The slab's free faces can set its gap. The melt's height is fixed by an assumed volume for each oxide, which the added thickness mostly repeats.", "note": "This is one small glass. Its step scatters from glass to glass by 0.6 to 1.2 V, depending on the layer, so only the mean of many is a prediction. A state's shares are as the DFT code divides it among the atoms, and another division would give other shares.", "zero_of_the_shifts": "The blank only adds HfO₂ to HfO₂, which should shift nothing, yet its vacuum step lies 0.41 ± 0.05 V from that of the stack with no layer, for an unknown cause. So the zero of these shifts is unsure by about that much, and those from the blank were mostly more negative than the measured ones.", "threshold_shift_of_all_cells_V": {"mean": -0.906, "standard_error": 0.074, "cells": 127, "mean_from_the_stack_with_no_layer": -0.501}, "r2SCAN": {"vacuum_step_hafnia_less_silica_eV": -0.719, "slab_gap_eV": 3.592, "highest_filled_state_shares": {"O": 0.94, "Si": 0.04, "Hf": 0.0, "Zr": 0.0, "Sr": 0.01}, "lowest_empty_state_shares": {"O": 0.33, "Si": 0.03, "Hf": 0.01, "Zr": 0.62, "Sr": 0.01}, "threshold_shift_V": -0.634, "largest_force_left_eV_per_angstrom": 3.745, "dopants": {"Sr": {"effective_coordination_number": 5.1, "oxygen_bond_angstrom": 2.504, "share_of_its_oxygens_on_Si": 0.62, "share_of_its_oxygens_on_Hf": 0.28}, "Zr": {"effective_coordination_number": 5.62, "oxygen_bond_angstrom": 2.104, "share_of_its_oxygens_on_Si": 0.55, "share_of_its_oxygens_on_Hf": 0.45}}, "Si_O_Si_bridges": 38, "oxygens_on_one_Si": 21, "O_O_bonds": 0}, "structure_from_the_learned_potentials": {"cell_angstrom": [10.5, 10.5, 31.0], "elements": "O O O O Si Si O Si Si Si Si O O Si O O O O Si O O O Si O O O Si Si O Si Si Si Si O O O O Si O O O Si O Si O O O O Si O O O O O O Si Si O Si O O O O O Si O O O O Si O O Hf O O O O O O O O O O O O O O Hf O Hf O Hf O O Hf O O O O O Hf Hf O Hf O O O O O Hf O Hf Hf Hf O Hf O Hf O Hf O O O O O O Hf Hf Hf O Hf O O O Hf Hf Hf O O O O Hf Hf O O Zr Sr Zr O Zr Sr O O O Zr O O O O O Zr Sr Sr O Sr O O O O O Sr Zr O O", "tags": "111001101011111101001001001001000101011101111011100000110100111010100101112111121122211222112212121121212222222112221212121211122212112121121112111111111111111111111111111111", "positions_angstrom": [[1.612, 5.028, 11.49], [7.667, 6.0, 13.257], [0.236, 0.302, 12.954], [1.158, 9.436, 7.557], [10.282, 9.322, 8.363], [5.242, 3.601, 15.116], [4.304, 10.245, 11.087], [3.871, 9.848, 6.872], [10.405, 9.331, 13.55], [7.702, 5.45, 6.823], [4.637, 10.476, 9.5], [3.404, 6.835, 10.493], [0.902, 7.158, 10.143], [10.04, 3.945, 18.316], [3.53, 9.012, 13.383], [9.773, 4.314, 12.461], [6.388, 6.367, 6.624], [2.69, 0.963, 12.837], [8.786, 3.986, 9.216], [4.925, 8.612, 6.702], [10.272, 4.304, 9.803], [4.45, 1.598, 9.193], [5.206, 7.167, 7.384], [0.887, 2.459, 11.523], [5.641, 7.363, 8.949], [8.546, 9.056, 5.784], [2.644, 8.303, 14.604], [4.771, 2.083, 7.68], [7.656, 3.997, 6.088], [2.049, 5.984, 10.266], [1.164, 9.407, 5.946], [3.706, 4.853, 8.28], [9.131, 0.048, 6.186], [4.832, 4.944, 9.464], [3.899, 6.18, 7.344], [7.946, 3.461, 10.513], [9.299, 10.493, 7.816], [0.342, 3.997, 11.339], [7.634, 9.964, 12.024], [2.97, 6.742, 14.637], [9.624, 7.906, 7.903], [1.194, 1.636, 12.904], [1.056, 8.629, 14.403], [7.746, 10.365, 13.569], [6.148, 10.115, 9.236], [0.422, 7.996, 5.537], [0.831, 2.541, 14.189], [5.791, 6.609, 11.476], [4.967, 6.436, 10.155], [3.931, 3.467, 7.448], [6.352, 2.299, 7.548], [4.395, 0.877, 6.636], [0.125, 0.099, 5.48], [2.744, 9.601, 5.687], [6.56, 9.784, 14.513], [6.659, 1.488, 16.897], [9.46, 7.758, 6.267], [1.958, 9.343, 11.352], [7.792, 2.586, 6.894], [8.871, 6.288, 6.047], [5.803, 3.83, 13.59], [5.833, 2.177, 15.68], [6.241, 7.915, 19.84], [8.246, 1.367, 5.904], [3.162, 10.043, 12.18], [8.867, 2.793, 8.105], [0.98, 4.077, 19.121], [2.251, 5.004, 8.978], [7.91, 5.144, 8.428], [0.669, 8.533, 10.947], [3.472, 9.816, 8.459], [10.247, 9.464, 9.957], [2.07, 2.596, 20.285], [2.215, 6.353, 17.729], [1.479, 9.539, 25.517], [3.406, 9.372, 18.54], [8.861, 7.751, 20.08], [9.918, 2.578, 17.475], [6.31, 4.394, 20.096], [6.722, 6.041, 25.52], [3.249, 1.039, 19.823], [3.918, 6.991, 19.567], [1.794, 7.789, 23.701], [9.537, 9.544, 25.468], [9.534, 6.048, 25.475], [0.696, 1.088, 19.653], [0.522, 2.637, 21.635], [5.574, 0.791, 25.089], [4.324, 4.298, 23.507], [8.166, 6.044, 23.998], [3.198, 9.487, 21.636], [4.638, 7.799, 21.341], [4.324, 0.791, 23.502], [7.05, 4.293, 23.704], [7.263, 6.216, 20.176], [7.049, 0.792, 23.704], [3.196, 6.054, 21.817], [4.28, 6.051, 25.466], [8.512, 5.892, 21.838], [3.374, 4.168, 19.919], [5.578, 4.293, 25.092], [4.622, 0.715, 21.367], [7.048, 7.793, 23.707], [4.723, 4.381, 21.442], [1.797, 0.791, 23.7], [9.576, 0.792, 23.514], [9.536, 2.542, 25.469], [6.723, 9.543, 25.52], [1.795, 4.295, 23.695], [2.912, 9.54, 23.984], [4.281, 9.544, 25.457], [9.86, 0.862, 21.408], [1.89, 9.785, 19.823], [0.332, 0.791, 25.095], [9.575, 4.295, 23.515], [5.574, 7.792, 25.093], [8.43, 2.557, 21.828], [0.332, 4.292, 25.096], [5.778, 6.166, 21.716], [0.329, 7.79, 25.099], [0.565, 5.776, 21.235], [1.478, 6.037, 25.518], [1.283, 7.767, 20.037], [1.479, 2.544, 25.512], [3.67, 3.481, 15.406], [0.472, 9.664, 21.458], [9.802, 0.456, 17.927], [2.915, 6.042, 23.987], [8.164, 9.543, 23.996], [4.281, 2.543, 25.456], [9.8, 4.256, 21.485], [6.723, 2.542, 25.516], [8.438, 9.73, 21.852], [9.914, 5.115, 17.203], [8.166, 2.542, 23.995], [10.239, 7.724, 21.449], [2.913, 2.544, 23.982], [3.178, 2.534, 21.935], [5.755, 9.515, 21.664], [9.577, 7.789, 23.514], [5.818, 0.125, 17.183], [2.215, 5.923, 19.824], [7.335, 9.588, 20.17], [4.324, 7.791, 23.504], [8.995, 9.468, 14.279], [7.814, 5.465, 16.382], [7.867, 7.654, 11.34], [3.761, 7.728, 17.589], [7.613, 5.944, 18.249], [7.044, 9.031, 16.379], [5.355, 6.599, 13.9], [5.647, 2.514, 21.572], [6.113, 0.705, 19.913], [3.057, 8.989, 15.989], [7.828, 4.147, 13.054], [8.12, 0.924, 16.409], [6.876, 2.573, 18.046], [5.915, 4.93, 15.853], [8.652, 0.869, 19.766], [5.537, 7.777, 16.603], [7.12, 2.516, 20.073], [7.812, 0.97, 10.121], [1.808, 4.864, 15.599], [8.219, 7.337, 15.962], [9.994, 7.519, 17.86], [0.64, 9.544, 18.221], [0.162, 0.626, 16.099], [8.219, 1.445, 13.706], [8.282, 9.424, 18.045], [10.215, 8.309, 12.241], [3.536, 0.727, 16.59], [9.542, 2.006, 15.219], [8.545, 3.882, 15.042], [8.98, 3.969, 19.596]]}, "structure_after_r2SCAN": {"cell_angstrom": [10.5, 10.5, 31.0], "elements": "O O O O Si Si O Si Si Si Si O O Si O O O O Si O O O Si O O O Si Si O Si Si Si Si O O O O Si O O O Si O Si O O O O Si O O O O O O Si Si O Si O O O O O Si O O O O Si O O Hf O O O O O O O O O O O O O O Hf O Hf O Hf O O Hf O O O O O Hf Hf O Hf O O O O O Hf O Hf Hf Hf O Hf O Hf O Hf O O O O O O Hf Hf Hf O Hf O O O Hf Hf Hf O O O O Hf Hf O O Zr Sr Zr O Zr Sr O O O Zr O O O O O Zr Sr Sr O Sr O O O O O Sr Zr O O", "tags": "111001101011111101001001001001000101011101111011100000110100111010100101112111121122211222112212121121212222222112221212121211122212112121121112111111111111111111111111111111", "positions_angstrom": [[1.606, 5.04, 11.499], [7.604, 5.384, 13.429], [0.343, 0.406, 12.924], [1.158, 9.436, 7.557], [10.282, 9.322, 8.363], [5.229, 3.204, 14.763], [4.581, 10.178, 11.014], [3.871, 9.848, 6.872], [10.6, 9.482, 13.817], [7.702, 5.45, 6.823], [4.711, 10.473, 9.4], [3.638, 6.627, 10.698], [1.15, 7.256, 10.2], [10.261, 3.474, 17.48], [3.392, 8.934, 13.123], [9.731, 4.236, 12.342], [6.388, 6.367, 6.624], [2.893, 1.01, 12.639], [8.786, 3.986, 9.216], [4.925, 8.612, 6.702], [10.26, 4.344, 9.763], [4.45, 1.598, 9.193], [5.206, 7.167, 7.384], [0.99, 2.475, 11.34], [5.641, 7.363, 8.949], [8.546, 9.056, 5.784], [2.739, 8.169, 14.436], [4.771, 2.083, 7.68], [7.656, 3.997, 6.088], [2.185, 5.989, 10.315], [1.164, 9.407, 5.946], [3.706, 4.853, 8.28], [9.131, 0.048, 6.186], [4.912, 4.879, 9.382], [3.899, 6.18, 7.344], [7.938, 3.372, 10.487], [9.299, 10.493, 7.816], [0.366, 3.992, 11.267], [7.734, 9.49, 11.52], [3.108, 6.609, 14.414], [9.624, 7.906, 7.903], [1.418, 1.669, 12.698], [1.111, 8.351, 14.505], [7.683, 10.1, 12.975], [6.165, 10.185, 8.895], [0.422, 7.996, 5.537], [1.008, 2.565, 13.967], [6.227, 6.343, 11.313], [5.193, 6.32, 10.127], [3.931, 3.467, 7.448], [6.352, 2.299, 7.548], [4.395, 0.877, 6.636], [0.125, 0.099, 5.48], [2.744, 9.601, 5.687], [6.497, 9.537, 13.914], [6.815, 1.103, 16.301], [9.46, 7.758, 6.267], [2.109, 9.654, 10.99], [7.792, 2.586, 6.894], [8.871, 6.288, 6.047], [5.708, 3.42, 13.195], [5.766, 1.706, 15.209], [6.391, 7.679, 18.96], [8.246, 1.367, 5.904], [3.313, 10.067, 11.977], [8.867, 2.793, 8.105], [1.247, 3.671, 18.192], [2.251, 5.004, 8.978], [7.91, 5.144, 8.428], [0.852, 8.686, 10.921], [3.472, 9.816, 8.459], [10.289, 9.463, 9.946], [2.201, 2.232, 19.549], [2.378, 6.126, 17.108], [1.657, 9.228, 24.759], [3.844, 8.73, 18.379], [9.09, 7.448, 19.348], [10.291, 2.066, 16.638], [6.573, 4.165, 19.393], [6.899, 5.73, 24.762], [3.404, 0.717, 18.962], [4.305, 6.23, 18.816], [1.971, 7.478, 22.942], [9.715, 9.233, 24.709], [9.711, 5.737, 24.716], [0.844, 0.692, 18.958], [0.641, 2.32, 20.859], [5.752, 0.48, 24.33], [4.502, 3.988, 22.749], [8.344, 5.734, 23.24], [3.317, 9.248, 21.004], [4.741, 7.531, 20.504], [4.502, 0.48, 22.744], [7.227, 3.982, 22.946], [7.457, 6.028, 19.374], [7.226, 0.482, 22.946], [3.384, 5.765, 21.082], [4.458, 5.74, 24.707], [8.723, 5.599, 21.064], [3.539, 3.762, 19.273], [5.756, 3.982, 24.334], [4.745, 0.464, 20.635], [7.226, 7.482, 22.948], [4.958, 4.219, 20.685], [1.975, 0.48, 22.942], [9.754, 0.482, 22.756], [9.713, 2.232, 24.711], [6.9, 9.232, 24.762], [1.972, 3.984, 22.936], [3.09, 9.23, 23.226], [4.458, 9.233, 24.699], [9.991, 0.503, 20.66], [2.067, 9.388, 19.215], [0.509, 0.48, 24.337], [9.753, 3.984, 22.757], [5.751, 7.481, 24.334], [8.567, 2.223, 21.076], [0.51, 3.981, 24.337], [5.992, 6.004, 20.958], [0.507, 7.479, 24.34], [0.739, 5.321, 20.386], [1.656, 5.727, 24.76], [1.585, 7.386, 19.437], [1.656, 2.234, 24.753], [3.673, 3.155, 15.091], [0.571, 9.276, 20.724], [10.035, 0.008, 17.244], [3.092, 5.732, 23.228], [8.342, 9.232, 23.238], [4.459, 2.233, 24.698], [9.892, 3.9, 20.72], [6.9, 2.232, 24.758], [8.517, 9.504, 21.09], [10.062, 4.648, 16.383], [8.344, 2.232, 23.236], [10.446, 7.283, 20.72], [3.091, 2.233, 23.224], [3.263, 2.015, 21.185], [5.871, 9.206, 20.859], [9.754, 7.479, 22.756], [6.127, -0.315, 16.711], [2.407, 5.494, 19.055], [7.435, 9.356, 19.407], [4.501, 7.48, 22.746], [8.893, 9.322, 13.871], [7.946, 5.103, 15.594], [8.445, 7.149, 11.983], [4.129, 7.299, 17.038], [7.872, 5.694, 17.494], [7.317, 8.66, 15.651], [5.258, 6.144, 13.558], [5.753, 2.297, 20.816], [6.248, 0.482, 19.224], [3.346, 8.828, 15.754], [7.695, 3.569, 12.668], [8.243, 0.627, 15.719], [7.047, 2.271, 17.36], [5.96, 4.465, 15.516], [8.806, 0.531, 18.964], [5.801, 7.354, 15.806], [7.276, 2.256, 19.357], [7.961, 0.686, 9.898], [1.86, 4.614, 15.122], [8.531, 7.042, 15.265], [10.234, 7.118, 17.104], [0.974, 9.178, 17.492], [0.072, -0.127, 15.163], [8.095, 1.223, 12.906], [8.593, 9.048, 17.291], [10.632, 8.49, 12.336], [3.852, 0.479, 16.523], [9.645, 1.611, 14.518], [8.437, 3.242, 14.598], [9.236, 3.476, 18.769]]}, "run_times": ["melt and quench of 2 cells with the learned potential PET-MAD, 64 runs (174 atoms): 2,868 to 5,263 s each on 4 vCPUs (AMD EPYC, Intel Xeon).", "r²SCAN relaxation, 127 runs (174 atoms): 126 to 1,047 s each on 16 vCPUs (AMD EPYC, Intel Xeon).", "HSE06 single point, 4 runs (174 atoms): 421 to 773 s each on 16 vCPUs (AMD EPYC)."]}